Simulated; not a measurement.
{"formula": "Ag2SnTe3", "space_group": "Cmc2_1", "property": "Seebeck coefficient against doping and temperature", "of": {"carriers": "holes"}, "method": {"name": "Boltzmann equation at a constant relaxation time, on HSE06's bands with spin–orbit coupling, as our own script fitted them to its levels and r²SCAN's", "program": "The DFT code and BoltzTraP2 26.3.1", "known_error": "In our tests on five undoped semimetals at 300 K, it had the wrong sign in two, and missed the measured coefficients by 8 to 79 μV/K, while it gave another, Fe₂VAl, a false gap of about 1 eV. In later tests with the DFT code on ScAs and WSi₂, whose bands overlap by over 1 eV, it had the right signs, and missed their small coefficients by up to 7 μV/K. In our tests on 16 doped crystals with gaps under 1 eV in r²SCAN, it missed 66 measured coefficients by 20 μV/K in the median, and nine in ten by under 70."}, "notes": ["BoltzTraP2 interpolated the bands from 138 k-points that symmetry leaves distinct, and misses further points near the edges by about 3 meV.", "The undoped values hang on the gap, and the coefficient above all on the assumption that electrons and holes have the same relaxation time. At 300 K they hold only for a perfect crystal, since a real one's defects can outnumber so few carriers.", "Each mass is that of one parabolic band with as many holes and the same conductivity or Seebeck coefficient. Those are of the holes alone, and count the undoped crystal's own among them.", "The values without an axis are for grains of all orientations side by side.", "While one sign of carrier conducts, the coefficient depends on how the relaxation time changes with energy, and not on its length. The second set of values has scattering in proportion to the density of states, which in doped crystals missed measurements by more, nearly always falling short, and sometimes had the wrong sign.", "Doping only moves the Fermi level in the static crystal's bands, which is crude at 10²¹ per cm³. Phonon drag and polarons are left out, and whether the crystal can be so doped or so heated isn't calculated.", "The remaining notes are on the crystal's structure and ground state.", "The ground state's two gaps alone don't show whether spin–orbit coupling has inverted the bands.", "r²SCAN+rVV10 puts Cu's and Ag's filled d levels too high, so such a compound's gap is typically 0.6 to 1.1 eV too narrow, and can close.", "With spin–orbit coupling a gap in r²SCAN+rVV10 is usually too narrow, unless the bands are inverted, so it needn't be nearer the real one than the gap without."], "caution": "Some of these results are doubtful; see the notes after them.", "structure": {"cell": {"a": 13.549, "b": 7.816, "c": 7.472}, "sites": [["Ag", "8b", 0.1654, 0.1611, 0], ["Sn", "4a", 0, 0.3297, 0.4764], ["Te", "4a", 0, 0.3265, 0.8597], ["Te", "8b", 0.1693, 0.17, 0.369]], "relaxed_in": "r²SCAN+rVV10", "starting_structure": "a calculated one from the Open Quantum Materials Database"}, "values": {"net_doping_per_cm3": [1e+18, 1e+19, 1e+20, 1e+21], "seebeck_coefficient_microvolt_per_K": {"300 K": [398, 218, 93, 30], "600 K": [333, 332, 168, 57], "900 K": [-51, 296, 220, 81]}, "seebeck_coefficient_with_scattering_by_density_of_states_microvolt_per_K": {"300 K": [301, 129, 40, 4], "600 K": [-279, 198, 90, 11], "900 K": [-234, -157, 115, 24]}, "seebeck_coefficient_by_axis_microvolt_per_K": {"a": {"300 K": [423, 241, 105, 1], "600 K": [247, 343, 168, 24], "900 K": [-154, 236, 206, 51]}, "b": {"300 K": [398, 214, 90, 33], "600 K": [367, 329, 166, 57], "900 K": [-3, 314, 219, 76]}, "c": {"300 K": [392, 214, 91, 35], "600 K": [340, 331, 169, 65], "900 K": [-33, 306, 226, 93]}}, "conductivity_over_relaxation_time_1e18_per_ohm_m_s": {"300 K": [0.062, 0.57, 4.4, 29], "600 K": [0.06, 0.46, 4.1, 28], "900 K": [0.31, 0.48, 3.7, 27]}, "conductivity_over_relaxation_time_by_axis_1e18_per_ohm_m_s": {"a": {"300 K": [0.025, 0.24, 2.3, 11], "600 K": [0.033, 0.23, 2.2, 11], "900 K": [0.21, 0.25, 1.9, 10]}, "b": {"300 K": [0.074, 0.68, 4.9, 35], "600 K": [0.067, 0.53, 4.7, 33], "900 K": [0.31, 0.53, 4.2, 31]}, "c": {"300 K": [0.088, 0.79, 5.8, 42], "600 K": [0.081, 0.63, 5.5, 41], "900 K": [0.4, 0.64, 5.1, 40]}}, "undoped_seebeck_coefficient_microvolt_per_K": {"300 K": -453, "600 K": -234, "900 K": -117}, "undoped_seebeck_coefficient_with_scattering_by_density_of_states_microvolt_per_K": {"300 K": -639, "600 K": -321, "900 K": -226}, "undoped_seebeck_coefficient_by_axis_microvolt_per_K": {"a": {"300 K": -575, "600 K": -302, "900 K": -204}, "b": {"300 K": -389, "600 K": -192, "900 K": -74}, "c": {"300 K": -430, "600 K": -225, "900 K": -100}}, "undoped_conductivity_over_relaxation_time_1e18_per_ohm_m_s": {"300 K": 0.00059, "600 K": 0.06, "900 K": 0.33}, "undoped_conductivity_over_relaxation_time_by_axis_1e18_per_ohm_m_s": {"a": {"300 K": 0.00044, "600 K": 0.046, "900 K": 0.24}, "b": {"300 K": 0.00057, "600 K": 0.056, "900 K": 0.32}, "c": {"300 K": 0.00077, "600 K": 0.078, "900 K": 0.43}}, "undoped_carriers_of_each_sign_per_cm3": {"300 K": 1400000000000000.0, "600 K": 2.2e+17, "900 K": 2.4e+18}, "fermi_level_below_the_valence_band_top_eV": {"300 K": [-0.05, 0.01, 0.12, 0.38], "600 K": [-0.18, -0.06, 0.09, 0.37], "900 K": [-0.25, -0.15, 0.05, 0.36]}, "conductivity_mass_in_electron_masses": {"300 K": [0.45, 0.49, 0.64, 0.96], "600 K": [0.6, 0.61, 0.68, 0.99], "900 K": [0.7, 0.71, 0.75, 1.0]}, "seebeck_mass_in_electron_masses": {"300 K": [0.48, 0.52, 0.72, 0.99], "600 K": [0.66, 0.67, 0.78, 0.96], "900 K": [0.77, 0.77, 0.83, 0.94]}, "highest_power_factor_over_relaxation_time_1e10_W_per_m_K2_s": {"300 K": 4.1, "600 K": 13, "900 K": 22}, "doping_at_that_power_factor_per_cm3": {"300 K": 2e+20, "600 K": 2e+20, "900 K": 3e+20}, "seebeck_coefficient_at_that_power_factor_microvolt_per_K": {"300 K": 68, "600 K": 118, "900 K": 139}, "with_a_coefficient_of_at_least_100_microvolt_per_K": {"highest_power_factor_over_relaxation_time_1e10_W_per_m_K2_s": {"300 K": 3.8}, "doping_at_that_power_factor_per_cm3": {"300 K": 8e+19}, "seebeck_coefficient_at_that_power_factor_microvolt_per_K": {"300 K": 101}}, "gap_of_these_bands_eV": 0.38}, "ground_state": {"method": "r²SCAN+rVV10", "program": "dft", "energy_above_hull_meV_per_atom": 48, "magnetic_order": "none"}, "notes_on_the_results": {"notes": ["The bands are r²SCAN's, corrected by a fit to HSE06's own levels at 50 k-points. Near the edges the fit misses a point that is left out of it by about 8 meV, on average.", "The bands have a gap of 0.38 eV, against a gap of 0.09 eV in r²SCAN with spin–orbit coupling.", "Within 0.3 eV of their top, the valence bands have maxima at Γ (one valley) and at Γ (one valley, 0.09 eV lower).", "The undoped crystal's own electrons and holes change the coefficient by 10 μV/K or more up to 10¹⁸ per cm³ at 600 K and up to 10¹⁹ at 900 K, and the second set's often at heavier doping and lower temperature too. Those values, of which some even have their sign reversed, hang on the gap, and on giving electrons and holes the same relaxation time.", "The highest power factor is sought among the dopings of 10¹⁷ to 10²¹ per cm³ that give the coefficient the carriers' own sign, and leave the Fermi level within 0.5 eV of the gap. At 300 K its coefficient is under 100 μV/K in size, so the carriers' own conduction of heat would leave a poor thermoelectric.", "The remaining notes are on the crystal's structure and ground state.", "Another structure of this formula, one built by analogy in space group Cc, lies 9 meV per atom below the crystal."]}, "run_times": {"this_property": ["r²SCAN single point, 2 runs (12 atoms): 14 s (3×3×3 k-mesh) and 23 s (90 k-points) on 4 vCPUs (AMD EPYC).", "r²SCAN single point with band energies (12 atoms, 72 k-points, bands at 76 k-points): 23 s on 16 vCPUs (AMD EPYC).", "r²SCAN single point with band energies, 2 runs (12 atoms, 72 k-points, bands at 4 k-points): 22 to 23 s each on 4 vCPUs (AMD EPYC).", "r²SCAN+SOC single point with band energies, 8 runs (12 atoms, 60 k-points): from 27 s (bands at 4 k-points) to 70 s (bands at 50 k-points) on 16 vCPUs, summing to 6.2 min.", "Gaussian-process model of a hybrid's correction to the bands, 4 runs: 1 to 2 s each on 4 vCPUs (Intel Xeon), summing to 7 s.", "HSE06+SOC single point with band energies, 7 runs (12 atoms, 3×3×3 k-mesh, bands at 6 k-points, light settings): 2.0 to 5.4 min each on 32 vCPUs, summing to 21 min.", "BoltzTraP2, band interpolation and Boltzmann transport (12 atoms, 12 bands, 138 irreducible k-points): 5 s on 4 vCPUs (Intel Xeon).", "BoltzTraP2, band interpolation and search for valleys (12 atoms, 12 bands, 138 irreducible k-points): 4 s on 4 vCPUs (Intel Xeon).", "Together these used 13 vCPU-hours."]}}